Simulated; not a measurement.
{"title": "The residual resistivity of NiSi (MnP type) with In on sites of Si, 12.0 for each 100 of all its sites, which is 24% of its Si sites", "composition, at.%": {"Ni": 50.0, "Si": 38.0, "In": 12.0}, "the perfect crystal": "NiSi (MnP type), Pnma (62)", "series": ["The residual resistivity of NiSi (MnP type) with In on sites of Si", "The residual resistivity of NiSi (MnP type) with defects, about 12 for each 100 of all the crystal's sites", "The residual resistivity of silicides with In on sites of Si, about 12 for each 100 of all the crystal's sites"], "method": "The Kubo–Greenwood formula, summed by our own script on the levels and velocities of plane-wave PAW DFT in VASP 6.6.1, in r²SCAN, PBEsol and LDA, all on structures that PBEsol relaxed at 400 eV on 2×2×2 k-points. Each method has one self-consistent run on each cell, on 8 other inequivalent k-points, at 400 eV, with a Gaussian smearing of 0.1 eV and the PBE PAW datasets Si, Ni and In. These cells have no spin, since PBEsol, begun with parallel moments, had kept none over 0.15 μB by the end of its relaxation, though its iterations can lose weak ones. A periodic cell conducts perfectly by itself, so each one's conductivity, as a mean over directions, was summed with an added scattering rate η of 0.1 to 0.5 eV (a Lorentzian's half width), and fitted to 1/(ρ + aη) + cη. The result is the cells' mean ρ, and the extrapolation is our own. The atoms are at rest, so it leaves out phonons, as well as grain boundaries, surfaces, spin–orbit coupling and localisation beyond the cell.", "structures found by": "Three supercells of different shapes each had 96 Ni and 96 Si sites. In each, 23 random Si atoms were replaced by In. Each cell was shaken and relaxed on the learned potential PET-MAD, and PBEsol then relaxed its atoms and its cell. The disorder is frozen in, and wasn't annealed. We didn't calculate whether the crystal would hold so much, or would hold it in this form, so a real film may instead have other defects, clusters or a second phase.", "our tests": "We compared about 680 of our results with about 3 defects for each 100 sites, in PBEsol, with the dilute limit by another method and program, which they needn't match exactly. In hosts with ample carriers, about 530 defects with no spin gave a median of 0.99 times that limit, with four fifths between 0.78 and 1.22 times, and all between 0.3 and 2.5. Another 70 weak scatterers, whose limit is under 5 µΩ·cm, gave 0.8 to 2.3 times, and 34 that were run with spin 0.2 to 1.9. In semimetals and other hosts with few carriers, 46 gave 0.1 to 3.3 times. That leaves out the cases that we call unresolved and ten whose guests lay in another place, and no larger amount was compared. The functionals share these errors, so their spread is no bound on them.", "lab check": "This method narrowly passed its lab check on crystals. r²SCAN (or PBEsol, for three with moments) was off by a factor of 1.32 on average, where our limit for passing is 1.35, against the measured residual resistivities of 21 crystals with 2 to 26% of vacancies or solutes. It gave 0.6 to 1.3 times the measured value, but 3.5 times for one nitride whose perfect crystal is unstable. It put in the right order all ten pairs that differ only in amount, and whose measured values differ by over 20%. None had interstitials or exchanged atoms, and none was of NiAl, TiN, Ru, Mo, Rh or Ir.", "doubts": ["Some of these results are doubtful; see the notes after them."], "results": {"r²SCAN": {"the residual resistivity, in µΩ·cm": 54.7, "the same from each cell alone, µΩ·cm": [51.6, 61.0, 51.6], "the same from η of 0.2 to 0.6 eV, µΩ·cm": 63.2, "the same for the perfect crystal, which should give zero, µΩ·cm": 0.9, "states at the Fermi level, per eV and atom": 0.23, "the perfect crystal's states there": 0.26}, "PBEsol": {"the residual resistivity, in µΩ·cm": 53.7, "the same from each cell alone, µΩ·cm": [50.7, 59.4, 51.0], "the same from η of 0.2 to 0.6 eV, µΩ·cm": 62.3, "the same for the perfect crystal, which should give zero, µΩ·cm": 1.0, "states at the Fermi level, per eV and atom": 0.25, "the perfect crystal's states there": 0.27}, "LDA": {"the residual resistivity, in µΩ·cm": 53.1, "the same from each cell alone, µΩ·cm": [50.2, 58.4, 50.6], "the same from η of 0.2 to 0.6 eV, µΩ·cm": 61.5, "the same for the perfect crystal, which should give zero, µΩ·cm": 0.9, "states at the Fermi level, per eV and atom": 0.24, "the perfect crystal's states there": 0.27}}, "the methods' range, as % of their mean": 3, "the resistivity over the number of defects for each 100 of all the sites, µΩ·cm": {"r²SCAN": 4.6, "PBEsol": 4.5, "LDA": 4.4}, "each element's rough share of the states at the Fermi level within the atoms' spheres, in r²SCAN, %": {"Ni": 79, "Si": 13, "In": 9}, "the relaxed cells, in PBEsol": {"density, g/cm³": 6.96, "the perfect crystal's density, g/cm³": 6.09, "swelling over the perfect crystal with as many sites, % by volume (unsure by 0.5 points or more)": 8.5, "the largest principal strain of any cell against the perfect crystal, at equal volumes, % (unsure by up to 2 points)": 4.7, "rms move of the atoms from their sites, Å": 0.22, "shortest and typical distance from an atom of the first element to the nearest of the second, Å": {"In–In": [2.82, 3.1], "In–Si": [2.68, 2.85], "In–Ni": [2.41, 2.47], "Si–Si": [2.46, 2.7], "Si–Ni": [2.17, 2.26], "Ni–Ni": [2.4, 2.58]}}, "the first cell": {"vectors, Å": [[-0.01, 6.496, -11.67], [-10.832, -6.492, -5.842], [-10.84, 6.51, 5.834]], "atoms, Å": [["Si", -15.08, 0.75, -5.43], ["Si", -14.54, 2.38, -2.39], ["Si", -11.73, 2.34, -0.66], ["Si", -11.95, 8.88, -6.31], ["Si", -12.49, 7.31, -9.22], ["Si", -15.19, 4.21, -11.25], ["Si", -14.6, 5.77, -8.43], ["Si", -11.76, 5.6, -6.21], ["Si", -15.27, 4.15, -5.34], ["Si", -14.37, 5.65, -2.47], ["Si", -11.93, 5.7, -0.34], ["Si", -12.52, 4.05, -3.37], ["Si", -15.07, 3.95, 0.49], ["Si", -3.7, -0.99, -2.58], ["Si", -11.76, 12.27, -6.12], ["Si", -15.13, 7.31, -5.52], ["Si", -3.75, 2.37, -8.31], ["Si", -11.89, 8.91, -0.53], ["Si", -12.66, 7.36, -3.35], ["Si", -9.78, -2.5, -5.39], ["Si", -9.01, -0.84, -2.56], ["Si", -6.39, 5.57, -11.92], ["Si", -7.25, -2.38, -3.32], ["Si", -9.0, 2.33, -8.37], ["Si", -7.14, 0.64, -9.2], ["Si", -9.83, 0.89, -5.36], ["Si", -6.89, 0.71, -3.38], ["Si", -9.57, 0.74, 0.36], ["Si", -6.42, 8.9, -6.42], ["Si", -7.19, 7.29, -9.21], ["Si", -9.82, 4.07, -11.16], ["Si", -9.12, 5.77, -8.34], ["Si", -6.88, 4.04, -9.28], ["Si", -9.27, 5.72, -2.49], ["Si", -6.38, 5.69, -0.3], ["Si", -7.15, 4.21, -3.36], ["Si", -9.86, 4.12, 0.44], ["Si", -17.44, 5.83, -12.06], ["Si", -6.89, 4.02, 2.31], ["Si", -9.89, 7.39, -5.44], ["Si", -6.79, 7.39, -3.33], ["Si", -9.79, 7.31, 0.3], ["Si", -20.04, 2.37, -2.54], ["Si", -17.3, 2.65, -0.47], ["Si", -18.04, 0.98, -3.49], ["Si", -9.76, 10.48, -5.19], ["Si", -19.96, 5.8, -8.32], ["Si", -18.08, 4.1, -9.14], ["Si", -4.5, 0.8, -5.36], ["Si", -1.72, 0.69, -3.33], ["Si", -4.27, 0.78, 0.44], ["Si", -12.6, 0.87, -15.06], ["Si", -4.42, 4.06, -11.18], ["Si", -3.67, 5.71, -8.4], ["Si", -11.91, -0.77, -12.09], ["Si", -1.72, 4.05, -9.22], ["Si", -4.2, 4.02, -5.33], ["Si", -14.4, -0.75, -8.37], ["Si", -12.58, -2.5, -9.21], ["Si", -15.43, -2.48, -5.36], ["Si", -14.69, -0.67, -2.49], ["Si", -11.78, 5.76, -11.96], ["Si", -12.47, -2.31, -3.29], ["Si", -15.38, 0.79, -11.25], ["Si", -11.93, 2.58, -6.35], ["Si", -12.48, 0.94, -9.23], ["Si", -9.85, -5.62, -5.36], ["Si", -9.27, 2.56, -14.14], ["Si", -6.35, 2.44, -12.17], ["Si", -17.91, 7.39, -9.28], ["Si", -10.09, -2.48, -11.25], ["Si", -9.33, -0.82, -8.27], ["Si", -6.43, -0.88, -6.26], ["Ni", -16.42, 0.87, -1.87], ["Ni", -13.6, 2.64, -4.83], ["Ni", -10.95, 2.54, -4.16], ["Ni", -13.44, 0.75, -1.15], ["Ni", -16.27, 7.25, -7.71], ["Ni", -13.33, 2.33, 0.93], ["Ni", -10.8, 2.19, 1.48], ["Ni", -13.39, 7.1, -6.93], ["Ni", -16.26, 4.41, -7.68], ["Ni", -13.59, 5.85, -10.58], ["Ni", -10.74, 5.88, -9.89], ["Ni", -13.57, 4.38, -6.84], ["Ni", -15.95, 4.17, -1.66], ["Ni", -13.52, 5.68, -4.67], ["Ni", -10.99, 5.86, -3.99], ["Ni", -13.44, 4.01, -1.12], ["Ni", -5.5, 4.18, -13.43], ["Ni", -13.7, 5.81, 1.05], ["Ni", -10.82, 5.93, 1.66], ["Ni", -13.44, 10.76, -6.75], ["Ni", -5.27, 0.52, -7.66], ["Ni", -13.63, 8.97, -4.73], ["Ni", -11.08, 8.88, -4.13], ["Ni", -13.56, 7.33, -1.11], ["Ni", -10.73, 4.34, -13.48], ["Ni", -8.13, -0.74, -4.74], ["Ni", -5.45, -1.02, -4.07], ["Ni", -8.1, 4.05, -12.76], ["Ni", -10.76, 1.04, -7.68], ["Ni", -7.97, 2.54, -10.55], ["Ni", -5.39, 2.25, -9.92], ["Ni", -8.2, 0.6, -6.99], ["Ni", -10.68, 0.53, -1.73], ["Ni", -8.07, 2.17, -4.6], ["Ni", -5.55, 2.62, -4.11], ["Ni", -7.97, 0.44, -1.13], ["Ni", -10.88, 7.18, -7.61], ["Ni", -8.19, 2.56, 1.09], ["Ni", -5.5, 2.22, 1.72], ["Ni", -8.11, 7.29, -6.93], ["Ni", -10.67, 4.04, -7.63], ["Ni", -8.13, 5.55, -10.52], ["Ni", -5.43, 5.8, -9.85], ["Ni", -8.12, 4.07, -7.37], ["Ni", -10.93, 4.26, -1.78], ["Ni", -8.21, 6.13, -4.45], ["Ni", -5.31, 5.59, -3.98], ["Ni", -8.13, 4.4, -1.09], ["Ni", -10.86, 10.61, -7.22], ["Ni", -8.11, 5.64, 1.11], ["Ni", -16.37, -0.63, -4.02], ["Ni", -7.98, 10.52, -6.59], ["Ni", -11.02, 7.14, -1.78], ["Ni", -8.05, 8.78, -4.74], ["Ni", -16.42, 2.69, -10.1], ["Ni", -8.05, 7.01, -1.09], ["Ni", -10.82, 7.28, 4.01], ["Ni", -19.3, 2.53, -4.74], ["Ni", -16.04, 2.22, -4.04], ["Ni", -18.91, 1.09, -1.02], ["Ni", -0.11, 4.21, -7.62], ["Ni", -19.07, 5.81, -10.5], ["Ni", -16.46, 5.56, -9.86], ["Ni", -19.2, 4.21, -6.93], ["Ni", -5.36, 0.34, -1.78], ["Ni", -2.7, 2.28, -4.78], ["Ni", -0.13, 2.26, -4.1], ["Ni", -2.69, 0.39, -1.12], ["Ni", -5.44, 7.2, -7.68], ["Ni", -13.71, -3.84, -4.58], ["Ni", -10.89, -3.98, -3.95], ["Ni", -13.6, 0.57, -12.75], ["Ni", -5.16, 4.11, -7.85], ["Ni", -2.71, 5.66, -10.51], ["Ni", -10.86, -0.81, -15.68], ["Ni", -2.67, 4.07, -7.0], ["Ni", -5.39, 4.39, -1.81], ["Ni", -13.57, -0.72, -10.53], ["Ni", -11.05, -0.87, -9.84], ["Ni", -13.75, -2.27, -6.92], ["Ni", -16.4, 4.35, -13.41], ["Ni", -13.84, -1.09, -4.66], ["Ni", -10.65, -0.94, -4.04], ["Ni", -13.52, 4.52, -12.74], ["Ni", -16.14, 0.49, -7.58], ["Ni", -13.84, 2.26, -10.65], ["Ni", -10.71, 2.46, -9.78], ["Ni", -13.46, 0.83, -6.96], ["Ni", -10.85, 0.68, -13.64], ["Ni", -8.2, -4.04, -4.7], ["Ni", -16.54, 2.76, 1.78], ["Ni", -8.04, 1.1, -13.05], ["Ni", -10.7, -2.57, -7.88], ["Ni", -8.5, -1.14, -10.33], ["Ni", -16.02, 5.91, -3.99], ["Ni", -8.2, -2.43, -6.92], ["In", -12.48, 0.73, -3.53], ["In", -15.35, 0.94, 0.5], ["In", -14.56, 8.99, -8.27], ["In", -12.51, 4.06, -9.28], ["In", -12.28, 4.05, 2.43], ["In", -9.7, 0.78, -11.27], ["In", -6.47, 2.4, -6.5], ["In", -9.18, 2.44, -2.33], ["In", -6.49, 2.4, -0.73], ["In", -9.24, 9.05, -8.27], ["In", -6.52, 5.5, -6.19], ["In", -9.5, 4.15, -5.33], ["In", -9.05, 5.62, 3.48], ["In", -9.26, 8.82, -2.42], ["In", -17.35, 2.47, -6.38], ["In", -17.52, 5.84, -6.07], ["In", -3.84, 2.32, -2.37], ["In", -12.05, -4.05, -6.34], ["In", -14.66, 2.58, -13.9], ["In", -11.95, 2.5, -12.22], ["In", -11.81, -0.87, -6.33], ["In", -14.75, 2.52, -8.22], ["In", -17.7, 4.0, -3.35]]}, "notes_on_the_results": {"doubts": ["A cell changed its shape by 5%, which a film's surroundings might not allow."]}, "run_times": ["relaxations with the learned potential PET-MAD, and not DFT, 4 runs (192 atoms): 35 to 42 s each on 4 vCPUs (AMD EPYC, Intel Xeon).", "PBEsol test for moments, in VASP, 4 runs (192 atoms): 892 to 2,609 s each on 32 vCPUs (AMD EPYC, Intel Xeon).", "PBEsol relaxation, in VASP, 4 runs (192 atoms): 1,299 to 4,317 s each on 32 vCPUs (AMD EPYC, Intel Xeon).", "r²SCAN single point with optical matrix elements, in VASP, 6 runs (192 atoms): 1,381 to 3,420 s each on 32 vCPUs (AMD EPYC, Intel Xeon).", "PBEsol single point with optical matrix elements, in VASP, 6 runs (192 atoms): 1,241 to 2,078 s each on 32 vCPUs (AMD EPYC, Intel Xeon).", "LDA single point with optical matrix elements, in VASP, 6 runs (192 atoms): 884 to 2,062 s each on 32 vCPUs (AMD EPYC, Intel Xeon)."]}